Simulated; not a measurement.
{"formula": "La2Ru3Al", "space_group": "P6_3/mmc", "property": "magnetocrystalline anisotropy and orbital moments", "method": {"name": "r²SCAN with spin–orbit coupling, in the projected form, by second variation, summed by tetrahedra, without the spins' canting", "program": "dft", "known_error": "On 20 ferromagnetic metals in our tests, given their measured structures and orders, it had the measured easy direction for 16 and the anisotropy constant within a factor of two for 10, but another order can reverse its sign. r²SCAN has no unique form for spins that can tilt. On 60 random magnets with small cells, in the DFT code but with smearing, older PAW data and coarser k-meshes, the spin–orbit part in its multicollinear form, which we trust less, differed from the projected form's by a median of 21%, and had the other sign for 6."}, "notes": ["The anisotropy is for 0 K, and includes the dipolar energy. We haven't tested the orbital moments against measurements.", "The remaining notes are on the crystal's structure and ground state.", "r²SCAN can give a metal moments that are too large, or that the real one lacks, and can choose the wrong order."], "caution": "The crystal's structure or ground state is in some doubt; see the notes after the results.", "values": {"anisotropy_constant_MJ_per_m3": 1.45, "anisotropy_energy_meV_per_magnetic_atom": 0.35, "easy_axis": "c", "direction_is_clear_of_the_k_point_error": true, "spin_magnetisation_T": 0.2, "orbital_moments_μB": {"spins along c": {"La": -0.003, "Ru": 0.058, "Al": -0.001}, "spins along a": {"La": -0.01, "Ru": 0.058, "Al": -0.004}}}, "structure": {"cell": {"a": 5.557, "c": 8.646}, "sites": [["La", "4f", "1/3", "2/3", 0.0703], ["Ru", "6h", 0.8326, 0.6652, 0.25], ["Al", "2a", 0, 0, 0]], "relaxed_in": "r²SCAN", "starting_structure": "a calculated one from the Open Quantum Materials Database"}, "ground_state": {"method": "r²SCAN", "program": "dft", "energy_above_hull_meV_per_atom": 93, "magnetic_order": "ferromagnetic", "kind_of_order_is_decided_in_this_method": false}, "notes_on_the_results": {"notes": ["Spin–orbit coupling is added to the collinear state by second variation. In r²SCAN the spin moments within atomic spheres are La −0.09, Ru 0.79, Al −0.03 μB.", "The easy axis is c. Spins at right angles to it, along a, cost 0.350 meV per magnetic atom more, so K = 1.45 MJ/m³, to within about 0.06 from the k-points and how they are summed.", "In meV per magnetic atom, the energy along a less that along c is made of +0.383 from spin–orbit coupling in second variation with smearing, −0.030 from removing the smearing and −0.004 from the dipolar fields between the atoms (without a sample's shape). Half the change in each element's spin–orbit energy is La −0.005, Ru +0.335, Al −0.001. That splits what two elements cause together equally between them, and would add up to the first part if second order were exact.", "Orbital moments are means over a site's atoms, projected on orthogonalised (Löwdin) atomic orbitals, in second variation, and positive where parallel to the atom's spin.", "The anisotropy field 2|K|/M would be 18.5 T and the hardness 6.86, but no field, magnetic hardness or energy product is given as a value where μ₀M is under 0.2 T.", "The dipolar part is summed over the spin density of the run without spin–orbit coupling. It leaves out each atom's field on itself, taking an atom to be all the points that lie nearest to it.", "In its projected form, r²SCAN sees the spin density only along the direction that is being tested, so a tilt of the spins away from that direction has no exchange field. Symmetry lets the spins cant when they lie along some of these directions. The projected form leaves out the energy of that canting, which can exceed the whole anisotropy, and reverse its sign.", "The finest k-mesh has 1,960 points. The directions' energies are summed on it by tetrahedra, which have no smearing but converge more slowly with the k-mesh. The density, the spin and orbital moments and the elements' shares have a Gaussian smearing of 0.1 eV. The PAW data and the cutoff, of 495 eV, are the defaults of the DFT code.", "The remaining notes are on the crystal's structure and ground state.", "The magnetic order is undecided, since the lowest states are too close to rank with confidence.", "The ground state leaves out spin–orbit coupling, which is strong on Ru, and can change or remove the moments, and with them the order and any gap."]}, "run_times": {"this_property": ["r²SCAN single point (12 atoms, 245 k-points, spin-polarised): 16 s on 4 vCPUs (Intel Xeon).", "NumPy and SciPy, dipolar sum over the spin density: 6 s on 4 vCPUs (Intel Xeon).", "r²SCAN single point with force-theorem magnetic anisotropy, continued from the converged state (12 atoms, 245 k-points, 1,960-point k-mesh for the non-self-consistent bands, spin-polarised): 2.9 min on 4 vCPUs (Intel Xeon).", "Together these used 13 vCPU-minutes."]}}